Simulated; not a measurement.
{"formula": "NiO2", "space_group": "P-3m1", "property": "barrier to an ion's migration", "of": {"ion": "O", "charge": -2, "mechanism": "vacancy", "path": "the easiest"}, "method": {"name": "r²SCAN+U+rVV10 (U = 2.4 eV on Ni) in a supercell, on paths from nudged elastic bands in the learned potential PET-MAD", "program": "The DFT code, with UPET 0.3.1 and ASE 3.30 for the paths", "known_error": "For doubly charged ions in crystals without moments we have compared only four barriers with measurements, which plain r²SCAN missed by 0.1 to 0.3 eV, three of them too low."}, "notes": ["The barrier is the least energy, above the lowest form of one isolated vacancy, at which the hops that were found join into an endless path. The energy to make the vacancy, its binding to other defects, and zero-point motion are left out.", "The supercell has 72 atoms and repeats every 8.7 Å, with the crystal's lattice held. The vacancy is made by removing O²⁻, against a uniform background charge, so no polaron goes with it.", "The potential's own figures and the size corrections come from structures that the learned potential PET-MAD relaxed and DFT didn't. The potential was trained on r²SCAN, and has no notion of charge.", "Each energy has its own size correction, for the strain between the defect and its periodic copies, which the potential finds in a cell of 216 atoms. By a sum over point charges, the charge's interaction with its copies makes the barrier too high by about 0.7 eV divided by the static permittivity, which wasn't calculated.", "The limiting hop is that of DFT's path, and needn't be the one that sets the potential's own barrier.", "The search follows a limited number of forms and hops, and can miss a lower path.", "Fixed settings of the search for hops, unless a run says otherwise: BFGS relaxes the defect's forms to 0.015 eV/Å or for 150 steps, whichever comes first. Each hop is first relaxed halfway along, in up to 5 of the roomiest ways past the atoms in between. Only hops that may bear on a barrier, and a few more, get a band, by one of those ways. Another way gets one only if its middle lies below that band's top, so a lower way can be missed. A band starts with 5 to 9 images between its ends, and has springs of 1 eV/Å² and the improved tangent. FIRE moves it to 0.3 eV/Å or for 25 steps, and then, with its top image climbing and looser limits for the others, to 0.04 eV/Å or for 80 steps. A band that passes a resting place is split there. A top image that hasn't settled is then moved on its own, by BFGS. A hop is given up if its ends relax to other places, if over 0.12 eV/Å is left on its top image, or if an atom jumps over 2.2 Å between images. In a larger cell BFGS relaxes each form and saddle to 0.01 eV/Å or for 110 steps, with a saddle kept from moving along its unstable mode, or along its band if none is found. It counts as lost there if its fastest atom's distance to one of its 4 nearest neighbours changes by over 0.3 Å. Any band still running 120 minutes into the search is stopped, and so is any relaxation at 180 minutes.", "Fixed settings of the denser bands in PET-MAD: up to 12 hops that still have no saddle, and may decide the easiest path or the barrier that was asked for, get such bands from two starts, and keep the lower. Those have 7 to 35 images between their ends, whatever number the run has set, and springs of 5 eV/Å². FIRE moves them whole for up to 250 steps, and only then do their top images climb, by BFGS. They are given up 220 minutes into the search, and in this potential the search's other two limits on time are 180 minutes longer than usual.", "Fixed settings of DFT's correction of a hop: it takes up to 10 quasi-Newton steps, which start from the potential's force constants and move no atom over 0.2 Å. They end once the next is predicted to change the energy by under 0.02 eV, or 0.06 after the last that is allowed, and that change is added. A saddle whose first forces reach 0.15 eV/Å (rms) is also tested by a step off it, if any step is left.", "The remaining notes are on the crystal's structure and ground state.", "In a compound of low-spin Fe, Co or Ni without moments, the gap in r²SCAN+U+rVV10 can be too wide as well as too narrow."], "caution": "Some of these results are doubtful; see the notes after them.", "structure": {"cell": {"a": 2.77, "c": 4.35}, "sites": [["Ni", "1a", 0, 0, 0], ["O", "2d", "1/3", "2/3", 0.2171]], "relaxed_in": "r²SCAN+U+rVV10 (U = 2.4 eV on Ni)", "starting_structure": "a calculated one from the Materials Project"}, "values": {"barrier_eV": 2.49, "path_crosses_the_crystal": "in the ab plane", "hops_calculated_in_DFT": [{"between": "two O sites", "length_Å": 2.77, "direction": "along a", "saddle_above_the_lowest_form_eV": 2.49}, {"between": "two O sites", "length_Å": 2.94, "saddle_above_the_lowest_form_eV": 2.53}, {"between": "two O sites", "length_Å": 2.47, "saddle_above_the_lowest_form_eV": 2.6}], "neighbours_of_the_moving_ion": {"at_the_limiting_saddle": "1 Ni at 1.76 Å, 2 more Ni at 2.21 Å and 4 O at 2.28 to 2.63 Å", "nearest_other_atom_there": "O at 3.18 Å", "nearest_Ni_there_had_they_not_moved": "1.55 Å", "nearest_Ni_when_it_is_on_its_lattice_site": "3 at 1.86 Å"}, "size_correction_in_the_barrier_eV": 0.02, "by_the_learned_potential_alone": {"barrier_eV": 2.76, "energies_along_the_limiting_hop_without_size_correction_eV": [0.0, 0.76, 2.1, 2.75, 2.06, 0.68, 0.0], "limiting_hop_bows_by_Å": 0.4}}, "ground_state": {"method": "r²SCAN+U+rVV10", "program": "dft", "energy_above_hull_meV_per_atom": 156, "magnetic_order": "none"}, "notes_on_the_results": {"notes": ["Each supercell was relaxed without spin, and then tried with two unpaired electrons, parallel and opposed, with its net moment held. Such a state was relaxed too if its energy and forces suggested that it would end no more than 0.35 eV higher, and only then were more unpaired electrons tried. In the lowest state that was found, the vacancy at rest has opposed spins, with no net moment and an absolute magnetisation of 5.0 μB, and moments within the spheres of 3 Ni (up to 0.6 μB) and 3 O (up to 0.2 μB). The limiting saddle has a net moment of 2 μB, with moments within the spheres of the moving O (0.5 μB), 5 Ni (up to 1.1 μB) and 4 other O (up to 0.3 μB), some of them opposed to the others. In at least one of those cells, a level lies within 0.2 eV of the band edge with which it could exchange an electron, so the vacancy only just keeps its charge. The barrier is between those two states, so it supposes that the spin can change during the hop. A state with opposed spins is a broken-symmetry one, and isn't a pure singlet. Other states of the spins or orbitals, which weren't searched, could shift the barrier.", "On the potential's vacancy and saddle, r²SCAN+U+rVV10 found forces of 0.36 eV/Å (rms). Relaxing them in r²SCAN+U+rVV10 moved atoms by up to 0.11 Å. That took 2 steps for the vacancy and 4 steps for the saddle.", "Of 5 candidate hops, the potential has a finished band for 4. Those with no finished band include one of 3.71 Å, whose roughly relaxed middle lies at 3.57 eV.", "Joining hops into one network in all three directions takes 2.60 eV, by a calculation that rests partly on structures which only the potential relaxed.", "To the potential this lattice is squeezed, with a mean pressure of 2.4 GPa, which can shift its own values.", "In the supercell the potential has 2.92 eV for the saddle that limits its own easiest path, and on the same structures, with no atom moved, a second potential, PET-OMat, has 2.51 eV."]}, "run_times": {"this_property": ["The learned potential PET-MAD, relaxations and nudged elastic bands for a vacancy's hops, then single points of the smaller cell in PET-OMat (71 atoms, at least 4 paths, minima and saddles relaxed again with 215 atoms): 50 min on 16 vCPUs (Intel Xeon).", "The learned potential PET-MAD, finite-difference Hessian to precondition DFT's steps, 4 runs (71 atoms): 50 to 74 s each on 4 vCPUs (AMD EPYC), summing to 3.8 min.", "r²SCAN+U+rVV10 single point, 79 runs (71 atoms, 1 k-point, charged cell): from 17 s to 5.0 min (spin-polarised) on 4 vCPUs, summing to 2.2 h.", "r²SCAN+U+rVV10 single point, 6 runs (71 atoms, 1 k-point, charged cell): 17 to 23 s each on 4 vCPUs (AMD EPYC), summing to 2.0 min.", "r²SCAN+U+rVV10 single point, 3 runs (71 atoms, 1 k-point, spin-polarised, charged cell): 5.6 to 17 min each on 4 vCPUs (Intel Xeon), summing to 29 min.", "Together these used 25 vCPU-hours."]}}